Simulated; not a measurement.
{"formula": "AgBiTeSe", "space_group": "P6_3mc", "property": "band gap", "method": {"name": "HSE06, without phonons or spin–orbit coupling, but for the values that name the coupling", "program": "dft", "known_error": "In our tests on 56 compounds of Tl, Pb or Bi, HSE06 without spin–orbit coupling missed the measured gap by 0.5 eV on average, and was usually too wide."}, "notes": ["The change that spin–orbit coupling makes to the gap is from HSE06 made self-consistent with it.", "The gap with the coupling is the one to compare with measurement.", "In our tests on 16 gaps under 4 eV, HSE06 with the coupling was 0.2 eV narrower than measured on average, and it can be 1 eV narrower in an ionic crystal.", "The remaining notes are on the crystal's structure and ground state.", "The ground state's two gaps alone don't show whether spin–orbit coupling has inverted the bands."], "caution": "Some of these results are doubtful; see the notes after them.", "structure": {"cell": {"a": 4.369, "c": 14.462}, "sites": [["Ag", "2a", 0, 0, 0], ["Bi", "2b", "1/3", "2/3", 0.2229], ["Te", "2b", "1/3", "2/3", 0.5858], ["Se", "2a", 0, 0, 0.3213]], "relaxed_in": "r²SCAN+rVV10", "starting_structure": "a calculated one from the Alexandria database"}, "values": {"band_gap_eV": 1.29, "gap_type": "direct", "valence_top_at": "Γ", "conduction_bottom_at": "Γ", "least_direct_gap_eV": 1.29, "band_gap_with_spin_orbit_eV": 0.44, "least_direct_gap_with_spin_orbit_eV": 0.44}, "ground_state": {"method": "r²SCAN+rVV10", "program": "dft", "energy_above_hull_meV_per_atom": 42, "band_gap_eV": 1.04, "band_gap_with_spin_orbit_eV": 0.31, "magnetic_order": "none"}, "notes_on_the_results": {"notes": ["In so narrow a gap the coupling may have inverted the bands, which this calculation doesn't check."]}, "run_times": {"this_property": ["HSE06 single point with band energies, 2 runs (8 atoms): 44 s (54 k-points, bands at 5 k-points) and 70 s (72 k-points, bands at 4 k-points) on 16 vCPUs (AMD EPYC).", "HSE06+SOC single point (8 atoms, 54 k-points): 3.0 min on 16 vCPUs (AMD EPYC).", "Together these used 79 vCPU-minutes."]}}